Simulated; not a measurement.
{"formula": "TaV2PtN", "space_group": "P4/mmm", "property": "Bader charges", "method": {"name": "r²SCAN, with Bader's analysis of the density", "program": "our DFT code", "known_error": "In our tests on over 100 crystals, our DFT code's and VASP's mean charges of an element differed by 0.01 e in the median, and by about 0.3 e at most, in perchlorates, where our DFT code's match a calculation with all the electrons."}, "notes": ["A Bader charge is not an oxidation state: in a salt it's usually smaller, and in an alloy it also counts how the atoms share the space.", "Our own script averages the atoms' charges, and gives any maximum of the density on a bond between two like atoms of a non-metal or metalloid to those atoms.", "Electrons between the atoms, as in an electride, count as an atom's unless the density has a maximum there.", "The values leave out spin–orbit coupling.", "The remaining notes are on the crystal's structure and ground state.", "r²SCAN can give a metal moments that are too large, or that the real one lacks, and can choose the wrong order."], "caution": "The crystal's structure or ground state is in some doubt; see the notes after the results.", "values": {"mean_charges_e": {"Ta": 1.59, "V": 1.19, "Pt": -2.05, "N": -1.91}, "mean_basin_volumes_Å3": {"Ta": 12.8, "V": 9.9, "Pt": 23.9, "N": 9.6}}, "structure": {"cell": {"a": 3.97, "c": 4.201}, "sites": [["Ta", "1a", 0, 0, 0], ["V", "2e", 0, 0.5, 0.5], ["Pt", "1c", 0.5, 0.5, 0], ["N", "1b", 0, 0, 0.5]], "relaxed_in": "r²SCAN", "starting_structure": "a calculated one from the Alexandria database"}, "ground_state": {"method": "r²SCAN", "program": "our DFT code", "energy_above_hull_meV_per_atom": 0, "magnetic_order": "antiferromagnetic"}, "notes_on_the_results": {"notes": ["The remaining notes are on the crystal's structure and ground state.", "In its magnetic order, a distortion strains the crystal by up to 0.6%, which is averaged out in the structure that is given."]}, "run_times": {"this_property": ["Our DFT code, r²SCAN single point with Bader charges (10 atoms, 686 k-points, spin-polarised): 29 s on 16 vCPUs (AMD EPYC)."]}}